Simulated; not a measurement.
{"formula": "HfFeSi2", "space_group": "Immm", "property": "core-level shift in X-ray photoemission", "of": {"line": "Hf 4f", "reference": "hafnium, in space group 194"}, "method": {"name": "r²SCAN without spin–orbit coupling, with a core electron lifted to the Fermi level on one atom in a supercell of 96 atoms, and the valence electrons relaxed (ΔSCF). Our own script subtracts the reference crystal's result", "program": "VASP 6.6.1", "known_error": "Our only tests on magnets were ten lines of Fe, Co, Ni, NiO, Co₃Sn₂S₂, CuBi₂O₄ and VN (to which r²SCAN gives moments), of which divalent Cu's lay 1.5 eV below the measured one, and the others from 0.7 below to 0.4 above, while in ionic oxides without moments most lines were about 1 eV too high."}, "notes": ["The sites of Hf are numbered as the structure lists them, and a value without a site is the mean over its atoms.", "A positive shift is a higher binding energy than the reference's. The initial-state part is from the level's depth in the ground state, and the screening part is positive where the hole is screened less well than in the reference. Satellites, vibrations and surfaces are left out.", "The level's depth is from the crystal's own cell, and the screening part from two runs of the supercell with the same settings, with the hole and without. There the hole's atom is a species of its own, and the others may have softer PAW files.", "The reference was calculated at its measured structure.", "The remaining notes are on the crystal's structure and ground state.", "r²SCAN puts the magnetic metals Cr, Fe and Co too low in energy beside many of their compounds, so one that has been made can seem unstable, most of all where that element is among its competing phases.", "r²SCAN can give a metal moments that are too large, or that the real one lacks, and can choose the wrong order."], "caution": "The crystal's structure or ground state is in some doubt; see the notes after the results.", "structure": {"cell": {"a": 5.048, "b": 7.787, "c": 17.048}, "sites": [["Hf", "4i", 0, 0, 0.1418], ["Hf", "8l", 0, 0.261, 0.4056], ["Fe", "4g", 0, 0.2535, 0], ["Fe", "8k", 0.25, 0.25, 0.25], ["Si", "4e", 0.2566, 0, 0], ["Si", "4f", 0.2599, 0.5, 0], ["Si", "4i", 0, 0, 0.3001], ["Si", "4j", 0.5, 0, 0.2114], ["Si", "8l", 0, 0.3506, 0.1358]], "relaxed_in": "r²SCAN", "starting_structure": "a calculated one from the Materials Project"}, "values": {"binding_energy_from_the_fermi_level_eV": 14.11, "binding_energy_shift_eV": -0.09, "initial_state_part_eV": -0.26, "screening_part_eV": 0.17, "binding_energy_from_the_fermi_level_by_site_eV": {"Hf1": 14.17, "Hf2": 14.08}, "binding_energy_shift_by_site_eV": {"Hf1": -0.03, "Hf2": -0.12}, "initial_state_part_by_site_eV": {"Hf1": -0.2, "Hf2": -0.29}, "screening_part_by_site_eV": {"Hf1": 0.17, "Hf2": 0.17}, "counted_from": "the Fermi level", "reference_counted_from": "the Fermi level"}, "ground_state": {"method": "r²SCAN", "program": "our DFT code", "energy_above_hull_meV_per_atom": 2, "magnetic_order": "antiferromagnetic", "kind_of_order_is_decided_in_this_method": false}, "notes_on_the_results": {"notes": ["The spins were started in the crystal's antiferromagnetic order. The reference, hafnium, is calculated with no moments allowed, so any shift includes what the moments themselves do.", "The remaining notes are on the crystal's structure and ground state.", "The magnetic order is undecided, since the lowest states are too close to rank with confidence."]}, "run_times": {"this_property": ["VASP, r²SCAN ground state with its core levels, 2 runs: 29 s (2 atoms, 5,733 k-points) and 6.8 h (48 atoms, 140 k-points, spin-polarised) on 16 vCPUs.", "VASP, r²SCAN ΔSCF core-level binding energy from a ground state and a core-hole run, 3 runs: from 8.0 min (36 atoms, 48 k-points) to 3.8 h (96 atoms, 18 k-points, spin-polarised) on 16 vCPUs, summing to 7.1 h.", "Together these used 223 vCPU-hours.", "Its runs, timed or not, include those on its reference."]}}